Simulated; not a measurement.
{"material": "amorphous SiO₂/largely crystalline HfO₂ with an oxide layer of Ra, at 3.6×10¹⁴ cations/cm²", "family": "thinner and thicker dipole layers between amorphous silica and largely crystalline hafnia", "design": {"dopant": "Ra", "codopant": null, "share": 50, "cations": 4}, "added_cations_1e14_per_cm2": {"Ra": 3.63}, "method": "Learned potentials made this structure. NEP89 quenched the two films, and PET-MAD relaxed them, and then, with every mass set to 25 u, melted the middle of the stack at 5000 K, held it at 3200 K for 4.5 ps, cooled it to 1400 K in 9 ps and then to 100 K, and relaxed it. r²SCAN at 500 eV (PAW, Γ point, dipole correction) then relaxed it for up to 12 steps, towards 0.12 eV/Å. Atoms tagged 0 stayed where the potentials put them, and those tagged 2 moved as one body. The undoped stacks' and crystalline oxides' values were calculated beforehand in the DFT code, with the same PAW files. A threshold shift is the vacuum step of a blank, which is the same stack with a layer of HfO₂, less this stack's. The blank's layer has as many cations as this one. What HSE06 adds to the blank is taken from a blank with eight. No cell was tested for whether bonds still join the silica to the hafnia.", "check_against_measurements": "At this dose the method failed its check. With La, Al and Y, mean shifts from the blank were 0.165 V off, where predicting no shift gives 0.166, though the three came out in the measured order. From the stack with no layer, which wasn't the check's zero, they were 0.05 V off. The measured values were interpolated or scaled from other doses, and the other elements and quantities are unchecked at this one. No measured shift was compared for Ra.", "limits": "There is no silicon channel, gate metal or fixed charge, and the layer was put at the interface by hand. The potentials have no explicit long-range electrostatics. PET-MAD's energies favour large dipoles more than r²SCAN's do, so it probably exaggerates differences between layers. The slab's free faces can set its gap. The melt's height is fixed by an assumed volume for each oxide, which the added thickness mostly repeats.", "note": "This is one small glass. Its step scatters from glass to glass by 0.6 to 1.2 V, depending on the layer, so only the mean of many is a prediction. A state's shares are as the DFT code divides it among the atoms, and another division would give other shares.", "zero_of_the_shifts": "The blank only adds HfO₂ to HfO₂, which should shift nothing, yet its vacuum step lies 0.21 ± 0.05 V from that of the stack with no layer, for an unknown cause. So the zero of these shifts is unsure by about that much, and those from the blank were mostly more negative than the measured ones.", "threshold_shift_of_all_cells_V": {"mean": -0.875, "standard_error": 0.082, "cells": 128, "mean_from_the_stack_with_no_layer": -0.662}, "r2SCAN": {"vacuum_step_hafnia_less_silica_eV": -0.827, "slab_gap_eV": 3.591, "highest_filled_state_shares": {"O": 0.95, "Si": 0.0, "Hf": 0.04, "Ra": 0.01}, "lowest_empty_state_shares": {"O": 0.46, "Si": 0.0, "Hf": 0.47, "Ra": 0.07}, "threshold_shift_V": -0.965, "largest_force_left_eV_per_angstrom": 0.063, "dopants": {"Ra": {"effective_coordination_number": 6.27, "oxygen_bond_angstrom": 2.816, "share_of_its_oxygens_on_Si": 0.17, "share_of_its_oxygens_on_Hf": 0.87}}, "Si_O_Si_bridges": 46, "oxygens_on_one_Si": 4, "O_O_bonds": 0}, "structure_from_the_learned_potentials": {"cell_angstrom": [10.5, 10.5, 28.0], "elements": "O Si O O O O O O O O O O O Si Si Si O O Si Si O O O O Si Si O Si Si O Si O Si O O O O Si O Si Si O O O Si O O O O O Si O O O O O O O Si O Si O Si O O Si Si Si Si O O O O Hf O O O Hf O O O Hf O O Hf O O Hf Hf O O Hf O O O O Hf O O O O Hf Hf O Hf O Hf Hf O Hf O O O Hf O O Hf O O Hf O O O Hf Hf O Hf O O O O Hf Hf O O Hf O O O O O Hf O O O Ra O Ra O Ra O Ra", "tags": "10011000111011110011001000001110011011000111110101101001111000011100110012112122211122112221111112212122222121121222112122112111221221122111222111111111", "positions_angstrom": [[7.945, 8.868, 12.074], [8.002, 7.991, 5.904], [7.133, 3.147, 7.275], [7.839, 6.624, 9.39], [0.862, 5.541, 10.246], [8.863, 3.274, 5.367], [6.727, 7.056, 5.517], [1.797, 2.548, 8.354], [10.126, 7.415, 11.938], [4.235, 5.255, 12.462], [3.07, 6.709, 10.665], [3.029, 1.208, 6.44], [10.058, 10.244, 11.723], [6.548, 9.664, 11.784], [9.611, 3.264, 11.773], [3.102, 6.422, 12.265], [7.755, 9.486, 5.242], [6.931, 1.698, 5.018], [4.666, 4.419, 11.086], [3.098, 9.254, 11.975], [6.109, 5.636, 7.65], [7.339, 0.576, 7.378], [10.234, 2.867, 10.327], [2.779, 5.827, 8.256], [5.842, 5.8, 6.063], [6.678, 1.872, 8.145], [9.803, 2.257, 7.823], [6.895, 0.259, 5.82], [4.928, 9.136, 9.378], [1.635, 5.845, 12.738], [0.332, 5.98, 11.738], [10.271, 7.116, 8.035], [10.006, 3.238, 6.504], [3.336, 7.881, 12.859], [5.342, 2.994, 11.398], [5.298, 10.439, 5.822], [5.767, 5.295, 10.271], [6.749, 2.22, 11.229], [10.113, 4.796, 6.95], [2.876, 5.554, 6.656], [8.895, 7.682, 8.694], [7.101, 2.022, 9.676], [7.974, 3.109, 11.868], [6.329, 9.634, 10.13], [9.395, 8.779, 11.422], [1.704, 1.28, 11.281], [8.03, 8.326, 7.489], [3.273, 4.206, 10.264], [1.516, 6.285, 6.071], [5.686, 9.088, 13.004], [0.889, 0.011, 10.765], [4.183, 9.732, 7.988], [6.747, 0.806, 12.024], [0.881, 2.665, 5.855], [4.234, 6.1, 5.932], [9.348, 8.718, 9.816], [1.677, 9.145, 11.14], [4.024, 9.425, 10.674], [2.431, 5.523, 9.766], [3.01, 3.944, 6.462], [10.464, 6.344, 6.611], [6.355, 4.455, 5.248], [4.367, 0.51, 7.025], [9.699, 4.879, 12.154], [0.438, 0.446, 9.275], [6.257, 6.314, 9.095], [2.219, 2.569, 6.774], [7.271, 3.165, 5.662], [0.367, 2.056, 9.018], [5.266, 7.592, 9.06], [9.401, 7.14, 5.605], [5.075, 1.674, 7.928], [7.516, 7.424, 19.303], [9.22, 10.172, 22.554], [3.909, 10.48, 18.742], [0.436, 1.626, 19.297], [5.719, 8.709, 21.161], [7.598, 3.342, 17.632], [2.22, 0.932, 20.974], [2.22, 3.457, 21.162], [7.47, 0.966, 22.93], [5.56, 8.443, 15.068], [1.991, 3.402, 18.008], [5.124, 0.062, 15.286], [7.469, 7.59, 21.45], [3.968, 6.216, 22.922], [10.244, 2.539, 13.066], [2.411, 1.45, 18.735], [2.22, 10.174, 22.555], [3.971, 9.024, 22.982], [9.218, 0.926, 20.971], [5.599, 0.97, 18.806], [7.495, 2.161, 19.352], [8.075, 4.152, 15.694], [3.501, 8.59, 15.604], [3.132, 10.446, 13.054], [7.261, 4.94, 14.106], [3.97, 0.966, 22.925], [2.22, 8.707, 21.163], [4.042, 2.473, 19.393], [5.72, 6.183, 20.969], [2.391, 4.948, 19.141], [3.969, 2.341, 21.455], [9.219, 3.452, 21.166], [5.72, 4.926, 22.551], [7.466, 3.776, 22.98], [3.968, 7.593, 21.452], [9.101, 5.889, 18.781], [7.468, 9.024, 22.977], [3.134, 0.013, 15.208], [5.876, 7.72, 17.136], [0.471, 3.773, 22.98], [6.997, 5.058, 18.43], [5.72, 10.175, 22.554], [9.221, 8.703, 21.162], [0.467, 6.214, 22.93], [9.124, 0.753, 18.784], [3.988, 5.337, 18.085], [9.223, 6.176, 20.97], [1.443, 1.396, 13.274], [2.214, 6.181, 20.972], [3.97, 3.776, 22.98], [0.78, 6.078, 18.809], [7.902, 8.533, 17.463], [0.469, 7.587, 21.456], [7.162, 10.232, 18.441], [5.558, 6.565, 18.725], [6.076, 3.539, 14.0], [0.47, 9.023, 22.982], [7.469, 6.217, 22.922], [3.942, 7.508, 19.432], [2.219, 4.925, 22.554], [7.468, 2.339, 21.456], [9.086, 6.92, 17.155], [2.647, 2.288, 14.506], [0.47, 2.338, 21.454], [5.719, 3.458, 21.16], [2.261, 0.711, 16.909], [9.427, 4.07, 18.208], [5.913, 2.242, 17.202], [5.722, 0.932, 20.973], [9.22, 4.924, 22.554], [0.467, 0.964, 22.926], [1.032, 0.074, 14.576], [9.658, 9.496, 18.099], [0.228, 3.361, 16.058], [8.892, 1.732, 17.041], [4.256, 3.829, 15.761], [7.441, 9.036, 15.57], [7.519, 0.979, 14.77], [6.144, 6.445, 14.566], [2.008, 8.496, 17.8]]}, "structure_after_r2SCAN": {"cell_angstrom": [10.5, 10.5, 28.0], "elements": "O Si O O O O O O O O O O O Si Si Si O O Si Si O O O O Si Si O Si Si O Si O Si O O O O Si O Si Si O O O Si O O O O O Si O O O O O O O Si O Si O Si O O Si Si Si Si O O O O Hf O O O Hf O O O Hf O O Hf O O Hf Hf O O Hf O O O O Hf O O O O Hf Hf O Hf O Hf Hf O Hf O O O Hf O O Hf O O Hf O O O Hf Hf O Hf O O O O Hf Hf O O Hf O O O O O Hf O O O Ra O Ra O Ra O Ra", "tags": "10011000111011110011001000001110011011000111110101101001111000011100110012112122211122112221111112212122222121121222112122112111221221122111222111111111", "positions_angstrom": [[7.887, 8.86, 11.969], [8.002, 7.991, 5.904], [7.133, 3.147, 7.275], [7.869, 6.614, 9.383], [0.934, 5.686, 10.241], [8.863, 3.274, 5.367], [6.727, 7.056, 5.517], [1.797, 2.548, 8.354], [10.115, 7.54, 12.002], [4.297, 5.457, 12.523], [3.137, 6.826, 10.662], [3.029, 1.208, 6.44], [9.996, 10.334, 11.7], [6.573, 9.817, 11.733], [9.756, 3.441, 11.692], [3.152, 6.602, 12.271], [7.755, 9.486, 5.242], [6.931, 1.698, 5.018], [4.763, 4.533, 11.213], [3.2, 9.422, 12.026], [6.109, 5.636, 7.65], [7.339, 0.576, 7.378], [10.336, 3.062, 10.233], [2.779, 5.827, 8.256], [5.842, 5.8, 6.063], [6.678, 1.872, 8.145], [9.803, 2.257, 7.823], [6.895, 0.259, 5.82], [4.936, 9.173, 9.372], [1.668, 6.008, 12.716], [0.381, 6.142, 11.706], [10.271, 7.116, 8.035], [10.006, 3.238, 6.504], [3.33, 8.043, 12.922], [5.493, 3.126, 11.519], [5.298, 10.439, 5.822], [5.794, 5.372, 10.287], [6.868, 2.313, 11.227], [10.113, 4.796, 6.95], [2.876, 5.554, 6.656], [8.895, 7.682, 8.694], [7.082, 2.105, 9.654], [8.202, 3.036, 11.778], [6.289, 9.797, 10.087], [9.367, 8.87, 11.398], [1.712, 1.42, 11.154], [8.03, 8.326, 7.489], [3.348, 4.306, 10.386], [1.516, 6.285, 6.071], [5.645, 9.295, 12.903], [0.876, 0.114, 10.827], [4.183, 9.732, 7.988], [6.897, 0.903, 12.0], [0.881, 2.665, 5.855], [4.234, 6.1, 5.932], [9.383, 8.719, 9.798], [1.694, 9.314, 11.331], [3.971, 9.394, 10.615], [2.517, 5.598, 9.803], [3.01, 3.944, 6.462], [10.464, 6.344, 6.611], [6.355, 4.455, 5.248], [4.367, 0.51, 7.025], [9.68, 5.085, 12.057], [0.385, 0.477, 9.315], [6.282, 6.337, 9.09], [2.219, 2.569, 6.774], [7.271, 3.165, 5.662], [0.376, 2.083, 9.024], [5.352, 7.652, 9.038], [9.401, 7.14, 5.605], [5.075, 1.674, 7.928], [8.375, 8.287, 19.074], [10.078, 10.964, 22.323], [4.704, 11.43, 18.408], [1.302, 2.44, 18.991], [6.578, 9.5, 20.93], [8.464, 4.225, 17.367], [3.078, 1.723, 20.743], [3.079, 4.248, 20.931], [8.328, 1.757, 22.699], [6.176, 9.207, 15.015], [2.872, 4.517, 17.913], [5.82, 0.858, 14.837], [8.327, 8.381, 21.22], [4.826, 7.008, 22.691], [10.593, 2.89, 12.948], [3.29, 2.529, 18.469], [3.078, 10.965, 22.324], [4.829, 9.816, 22.751], [10.076, 1.717, 20.74], [6.432, 1.864, 18.544], [8.336, 3.031, 19.124], [8.823, 4.954, 15.443], [4.186, 9.501, 15.576], [3.346, 10.745, 12.921], [8.028, 5.908, 13.941], [4.828, 1.758, 22.694], [3.078, 9.498, 20.932], [4.979, 3.348, 19.182], [6.579, 6.974, 20.738], [3.335, 6.226, 18.787], [4.828, 3.133, 21.224], [10.078, 4.243, 20.935], [6.578, 5.717, 22.32], [8.325, 4.567, 22.75], [4.826, 8.384, 21.221], [9.954, 6.816, 18.494], [8.327, 9.815, 22.746], [3.874, 0.892, 14.96], [6.65, 8.658, 17.031], [1.329, 4.564, 22.75], [7.871, 5.918, 18.232], [6.579, 10.966, 22.323], [10.08, 9.494, 20.932], [1.325, 7.006, 22.7], [9.922, 1.609, 18.555], [4.962, 6.207, 17.594], [10.081, 6.967, 20.739], [1.908, 1.887, 13.102], [3.072, 6.972, 20.741], [4.829, 4.567, 22.749], [1.594, 7.262, 18.634], [8.672, 9.425, 17.189], [1.328, 8.378, 21.225], [7.983, 11.101, 18.231], [6.422, 7.34, 18.471], [6.854, 4.543, 13.608], [1.329, 9.814, 22.751], [8.327, 7.008, 22.691], [4.623, 8.062, 19.184], [3.078, 5.716, 22.323], [8.327, 3.13, 21.225], [9.835, 7.815, 16.854], [3.385, 2.843, 13.902], [1.328, 3.129, 21.224], [6.578, 4.25, 20.929], [3.266, 2.045, 16.555], [10.302, 5.012, 17.896], [6.78, 3.088, 16.924], [6.581, 1.724, 20.742], [10.078, 5.715, 22.323], [1.326, 1.755, 22.695], [1.602, 0.932, 14.708], [10.447, 10.372, 17.83], [1.163, 3.944, 15.885], [9.699, 2.582, 16.837], [4.987, 4.546, 15.444], [8.098, 9.886, 15.324], [8.2, 1.912, 14.583], [6.792, 7.236, 14.594], [2.587, 9.648, 17.678]]}, "run_times": ["melt and quench of 2 cells with the learned potential PET-MAD, 64 runs (152 atoms): 1,861 to 4,522 s each on 4 vCPUs (AMD EPYC, Intel Xeon).", "r²SCAN relaxation, 128 runs (152 atoms): 225 to 1,373 s each on 16 vCPUs (AMD EPYC, Intel Xeon).", "HSE06 single point, 4 runs (152 atoms): 377 to 443 s each on 16 vCPUs (AMD EPYC)."]}